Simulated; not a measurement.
{"subject": "A step of wet etching: the Ge–Si bond of GeH₃–SiH₃, attacked in water by HF₂⁻, with 3 further water molecules", "context": "The cluster is a free molecule that stands for one site of SiGe, with no lattice to hold it. The etchant is met in buffered and dilute HF. Clusters and etchants are crossed systematically, so this needn't be a workable etch, and one step's rate isn't a film's etch rate.", "cluster_smiles": "[GeH3:1][SiH3:2]", "etchant_smiles": "[F-:3].F", "numbered_atoms": "1 is the centre, 2 leaves it, and 3 or an atom like it attacks. Protons on N, O, S and halogens are free to move, so the names are of the starting forms.", "total_charge": -1, "method": {"search": "A learned potential (OrbMol-v2), with a correction for the solvent that we fitted to DFT, searched at random for the complexes, intermediates and saddles, with protons passing directly or by way of the other molecules. It kept only paths on which the named etchant breaks the named bond, though a water may bind the centre too, and which leave the cluster's other bonds whole. So an attack by another of the molecules, on another bond or on a capping group may be faster. Most of that search ran on a quicker network that we taught to copy the potential, which then refined the lowest. All structures are closed shells, so no path by way of radicals, or of the solid's own electrons and holes, was searched.", "structures_and_vibrations": "B3LYP-D4 in PySCF, in a C-PCM continuum of water with SMD's radii (but at least 2 Å for metals), then converged the lowest candidates, followed each saddle downhill to both its ends by relaxations in short steps, and gave the vibrations, by differences of its forces. Its basis is def2-SVP on H to F, and def2-TZVP on heavier atoms without the main groups' f functions, with diffuse functions on N, chalcogens and halogens. Every structure, vibration and energy here is from DFT or beyond. ", "energies": "Final energies are single points by PySCF, in the def2-TZVPD basis with density fitting, in SMD's continuum of water at 25 °C, with SMD18's radii for Br and I and at least 2 Å for each metal. Elements past Kr have def2's scalar-relativistic core potentials, and there is no other relativity, no spin–orbit coupling and no counterpoise correction. The second continuum is C-PCM, with 1.2 times the van der Waals radii (1.32 Å for H, and at least 2.4 Å for metals) and no surface tensions. The values in a vacuum are on the same structures. There most ions with two or more negative charges don't bind their last electrons, which only the basis holds in. CCSD(T) is a composite estimate of its basis limit in a vacuum, with ωB97M-V's solvation energy added: Hartree–Fock in quadruple zeta, MP2's correlation extrapolated from triple and quadruple zeta (both by PySCF), and Psi4's DLPNO-CCSD(T) less its local MP2 in triple zeta, with its normal cut-offs, but for a tight one on pairs and looser ones on triples. The bases are jun-cc-pV(n+d)Z for H, B to F and Al to Cl, cc-pwCVnZ for the d block, and aug-cc-pwCVnZ less its highest diffuse shell for the heavier p block, with core potentials from Cu on. The d block's outer cores and the heavier p block's d shells are correlated, and other cores are frozen. On 14 small reactions of ours, the local approximation was 0.014 eV (0.6% of their mean size) from canonical CCSD(T) on average, and at most 0.04 eV (3%), and bound every complex a little too weakly.", "charges_and_bond_orders": "Charges, Wiberg's bond orders (both in intrinsic atomic orbitals) and frontier levels are ωB97M-V's in SMD. Atoms are numbered by their lines in that point's own structure, and angles are in degrees.", "free_energies": "A free energy adds to each method's energy the zero-point and thermal terms of a rigid rotor and harmonic oscillator, with Grimme's free-rotor entropy for soft modes, at 1 mol/L. Each state is the lowest arrangement that was found for it, with no symmetry number or entropy of conformers, so values are for one bond. Changes of conformer and of hydrogen bonds, the moves of protons away from an intermediate's centre or within the reactants' and products' complexes, and a metal's uptake of water are all taken to be fast.", "barriers_and_rates": "The barrier is the largest rise in free energy along the path, from the separate reactants, their complex, or any intermediate that is reached before that rise's top. B3LYP-D4, with estimated thermal terms, judges which minima off the path are so reached. But where such a minimum seemed deep enough to raise the barrier, and its way in lay within about 30 kJ/mol of that top, ωB97M-V at 25 °C settles it for all methods. Every method's barrier is along the path that is lowest by ωB97M-V, which needn't be its own lowest. Rates are Eyring's, with no tunnelling or recrossing. The continuum is that of pure water at 25 °C at every temperature, which is a rough stand-in for a hot or concentrated bath, and its own entropy is counted in the energy. Bringing molecules together costs a gas's entropy here, so a barrier from the separate reactants probably grows too fast with temperature, by roughly 15 kJ/mol in 100 K, and these rates give no reliable activation energy."}, "known_errors": "These calculations missed their check against measurements, in every method. On 31 measured rates of molecules in water, ωB97M-V's barriers are 13 kJ/mol (17%) off on average, which is over a hundredfold in rate. It orders 49 of 53 clearly different pairs of molecules' rates rightly, but its differences are about as far off as the measured ones are large. Against 19 etch rates of Si, Ge and their compounds, each taken as one site's barrier, it's 27 kJ/mol (30%) off, and orders only 16 of 21 clear pairs rightly, so it doesn't predict selectivities. Its 22 activation energies are 30 kJ/mol (51%) too low on average. No molecule tested an oxidation, fluoride's attack on Si, or any bond of Si or Ge but Si–O, and nothing tested HfO₂, ZrO₂, a low-k film or any III–V compound but AlN. For bonds of Ge, ωB97M-V rightly makes SiGe slower than Si in TMAH, but with a barrier 40 kJ/mol (46%) too high. That of Ge in H₂O₂ is 57 (83%) too high, which wrongly makes it slower than Si there, though it really etches far faster. In our own tests, three new searches in place of the one, with an earlier and less thorough way of following them up, moved 102 barriers by 4 kJ/mol (6%) on average, 13 of them by over 10, and by at most 26. Converging and vibrating the structures again in a triple-zeta basis on every atom moved 21 smaller cases' barriers by 1.2 kJ/mol (1.4%) on average, and by at most 4. The forces leave out the grid's response. Adding it, on a finer grid, moved 34 structures' free energies by 0.3 kJ/mol on average (0.4% of a typical barrier), and by at most 3.", "separate_reactants": {"about": "The zero of every level is the cluster alone at 1 mol/L, and the etchant together with its waters at 1 mol/L, each in the continuum. The etchant's waters are arranged as in a further search, for forms with fewer hydrogen bonds, whose softer vibrations lower the free energy. ", "cluster": {"centre": "Ge2", "centre's_charge": 0.23, "centre's_neighbours": [{"atoms": "Ge2–Si1", "group": "SiH₃, which leaves", "length_ang": 2.39, "bond_order": 1.01, "charge": 0.43}, {"atoms": "Ge2–H6", "group": "H", "length_ang": 1.542, "bond_order": 0.97, "charge": -0.09, "angle_from_the_leaving_atom": 111}, {"atoms": "Ge2–H7", "group": "H", "length_ang": 1.542, "bond_order": 0.97, "charge": -0.09, "angle_from_the_leaving_atom": 111}, {"atoms": "Ge2–H8", "group": "H", "length_ang": 1.542, "bond_order": 0.97, "charge": -0.09, "angle_from_the_leaving_atom": 111}], "highest_filled_eV": -10.049, "lowest_empty_eV": 1.314}, "etchant_with_its_waters": {"molecules": "HF₂⁻ + 3 H₂O", "highest_filled_eV": -11.33, "imaginary_modes_counted_as_real_per_cm": ["52i"]}}, "mechanism": "direct: no adduct of the new group was found to lie on the path", "lowest_path_found": [{"point": "the reactants' complex", "molecules": "GeSiH₆ + HF₂⁻ + 3 H₂O", "free_energy_at_25_C_kJ_per_mol": {"ωB97M-V": 36.7, "PBE0-D3(BJ)": 33.7, "r²SCAN-D4": 32.3, "LC-ωPBE-D3(BJ)": 36.5, "CCSD(T)": 41.7, "ωB97M-V in C-PCM": 40.5}, "energy_without_thermal_terms_by_ωB97M-V_kJ_per_mol": -20.3, "centre": "Ge1", "centre's_charge": 0.21, "centre's_neighbours": [{"atoms": "Ge1–Si2", "group": "SiH₃, which leaves", "length_ang": 2.389, "bond_order": 1.01, "charge": 0.42}, {"atoms": "Ge1–H8", "group": "H", "length_ang": 1.543, "bond_order": 0.97, "charge": -0.08, "angle_from_the_leaving_atom": 110}, {"atoms": "Ge1–H9", "group": "H", "length_ang": 1.543, "bond_order": 0.97, "charge": -0.08, "angle_from_the_leaving_atom": 110}, {"atoms": "Ge1–H10", "group": "H", "length_ang": 1.538, "bond_order": 0.97, "charge": -0.09, "angle_from_the_leaving_atom": 112}], "imaginary_modes_counted_as_real_per_cm": ["7i"]}, {"point": "saddle 1", "what": "Between the two ends of its descents, Ge1–F3 forms, Ge1–Si2 breaks and H14 moves from F4 to Si2.", "unstable_mode_per_cm": "74i", "that_mode_mostly_changes": ["Ge1–Si2", "Si2–H14"], "free_energy_at_25_C_kJ_per_mol": {"ωB97M-V": 171.7, "PBE0-D3(BJ)": 170.7, "r²SCAN-D4": 165.9, "LC-ωPBE-D3(BJ)": 185.6, "CCSD(T)": 188.5, "ωB97M-V in C-PCM": 170.9}, "energy_without_thermal_terms_by_ωB97M-V_kJ_per_mol": 116.1, "centre": "Ge1", "centre's_charge": 0.76, "centre's_neighbours": [{"atoms": "Ge1–Si2", "group": "SiH₃, which leaves", "length_ang": 3.12, "bond_order": 0.26, "charge": -0.06}, {"atoms": "Ge1–F3", "group": "F", "length_ang": 1.885, "bond_order": 0.47, "charge": -0.61, "hydrogen_bonds_accepted": 1, "angle_from_the_leaving_atom": 165}, {"atoms": "Ge1–H8", "group": "H", "length_ang": 1.53, "bond_order": 0.92, "charge": -0.09, "angle_from_the_leaving_atom": 68}, {"atoms": "Ge1–H9", "group": "H", "length_ang": 1.526, "bond_order": 0.94, "charge": -0.09, "angle_from_the_leaving_atom": 89}, {"atoms": "Ge1–H10", "group": "H", "length_ang": 1.525, "bond_order": 0.94, "charge": -0.09, "angle_from_the_leaving_atom": 89}], "other_changing_bonds": [{"atoms": "Si2–H14", "length_ang": 2.011, "bond_order": 0.34}, {"atoms": "F4–H14", "length_ang": 1.049, "bond_order": 0.5}]}, {"point": "the products' complex", "molecules": "GeH₃F₂⁻ + SiH₄ + 3 H₂O", "free_energy_at_25_C_kJ_per_mol": {"ωB97M-V": 19.9, "PBE0-D3(BJ)": 41.2, "r²SCAN-D4": 26.6, "LC-ωPBE-D3(BJ)": 33.8, "CCSD(T)": 39.5, "ωB97M-V in C-PCM": 22.2}, "energy_without_thermal_terms_by_ωB97M-V_kJ_per_mol": -40.3, "centre": "Ge1", "centre's_charge": 0.88, "centre's_neighbours": [{"atoms": "Ge1–Si2", "group": "SiH₄, which leaves", "length_ang": 4.225, "bond_order": 0, "charge": 0.57}, {"atoms": "Ge1–F3", "group": "F", "length_ang": 2.098, "bond_order": 0.29, "charge": -0.65, "hydrogen_bonds_accepted": 2}, {"atoms": "Ge1–F4", "group": "F", "length_ang": 1.916, "bond_order": 0.43, "charge": -0.7, "hydrogen_bonds_accepted": 0}, {"atoms": "Ge1–H8", "group": "H", "length_ang": 1.532, "bond_order": 0.93, "charge": -0.13}, {"atoms": "Ge1–H9", "group": "H", "length_ang": 1.532, "bond_order": 0.93, "charge": -0.12}, {"atoms": "Ge1–H10", "group": "H", "length_ang": 1.532, "bond_order": 0.93, "charge": -0.13}]}], "barrier": {"at_25_C_kJ_per_mol": {"ωB97M-V": 171.7, "PBE0-D3(BJ)": 170.7, "r²SCAN-D4": 165.9, "LC-ωPBE-D3(BJ)": 185.6, "CCSD(T)": 188.5, "ωB97M-V in C-PCM": 170.9}, "range_over_the_methods_kJ_per_mol": 22.6, "that_range_as_percent_of_ωB97M-V's_barrier": 13, "by_ωB97M-V_it_runs": "from the separate reactants to saddle 1", "its_parts_by_ωB97M-V_kJ_per_mol": {"energy_in_a_vacuum": 80.4, "the_continuum": 35.7, "zero_point_energy": 2.0, "thermal_enthalpy": -2.1, "minus_T_times_entropy": 55.7}, "the_same_rise_by_the_structures'_B3LYP-D4_kJ_per_mol": 183.4}, "rates": [{"celsius": 25, "barrier_by_ωB97M-V_kJ_per_mol": 171.7, "log10_of_the_rate_per_second_with_1_mol_per_L_of_etchant": {"ωB97M-V": -17.3, "PBE0-D3(BJ)": -17.1, "r²SCAN-D4": -16.3, "LC-ωPBE-D3(BJ)": -19.7, "CCSD(T)": -20.2, "ωB97M-V in C-PCM": -17.2}, "log10_of_the_dilute_rate_constant_from_the_separate_reactants_by_ωB97M-V_L_per_mol_s": -17.3}, {"celsius": 80, "barrier_by_ωB97M-V_kJ_per_mol": 181.6, "log10_of_the_rate_per_second_with_1_mol_per_L_of_etchant": {"ωB97M-V": -14.0, "PBE0-D3(BJ)": -13.8, "r²SCAN-D4": -13.1, "LC-ωPBE-D3(BJ)": -16.0, "CCSD(T)": -16.5, "ωB97M-V in C-PCM": -13.9}}], "net_reaction": {"about": "That bond's reaction with the neutral reagent, between separate molecules in the continuum with no explicit water, each at 1 mol/L but for water, which is pure. Against eight measured equilibria, ωB97M-V's net reactions are 28 kJ/mol (109%) too favourable for the four in which HF replaces a borate's OH, and 6 (47%) off on average for the rest. Against the NBS tables (Wagman et al., J. Phys. Chem. Ref. Data 11, Suppl. 2, 1982), ωB97M-V in SMD hydrates a lone HF 14 kJ/mol (43%) too weakly, and a water 4 kJ/mol (16%) too strongly, which by itself makes the side with HF too high.", "smiles": "F + [SiH3][GeH3] >> [F][GeH3] + [SiH4]", "free_energy_at_25_C_kJ_per_mol": {"ωB97M-V": -43.1, "PBE0-D3(BJ)": -25.7, "r²SCAN-D4": -37.9, "LC-ωPBE-D3(BJ)": -34.5, "CCSD(T)": -32.4, "ωB97M-V in C-PCM": -38.1}, "energy_without_thermal_terms_by_ωB97M-V_kJ_per_mol": -36.3}, "other_saddles_or_held_points": {"about": "These are the structures' own B3LYP-D4 energies, with no thermal terms, above the reactants' complex. None is on the paths above.", "list": [{"between": ["the products' complex", "an intermediate with the bond broken and a new group on the centre"], "is_a_saddle": true, "energy_kJ_per_mol": 149.3, "changing_bonds_ang": ["Si–H 1.97", "F–H 1.31", "O–H 1.09", "O–H 1.14"]}, {"between": ["the reactants' complex", "an intermediate with the bond broken and a new group on the centre"], "is_a_saddle": false, "energy_kJ_per_mol": 155.4, "changing_bonds_ang": ["Ge–Si 3.91"]}]}, "starts_in_the_search": 8473, "series": ["Ge–SiH₃, with H or SiH₃ on the centre, in which what changes is the number of SiH₃ groups on the centre", "Ge–SiH₃, with H or OH on the centre, in which what changes is the number of OH groups on the centre", "Ge–SiH₃, with H or F on the centre, in which what changes is the number of F groups on the centre", "MH₃–M′H₃, in which what changes is the elements M and M′", "GeH₃–SiH₃ with each etchant"], "structures_ang": {"the separate cluster": ["Si -0.064 -1.006 -0.659", "Ge 0.063 0.990 0.649", "H -1.444 -1.201 -1.174", "H 0.865 -0.924 -1.816", "H 0.305 -2.189 0.162", "H -0.323 2.220 -0.197", "H 1.495 1.201 1.182", "H -0.896 0.911 1.854"], "the reactants' complex": ["Ge 1.601 -1.389 -0.606", "Si 2.025 -0.635 1.621", "F -1.483 1.211 -2.546", "F -2.853 -0.344 -1.586", "O -1.072 1.598 1.570", "O -2.144 -0.919 0.915", "O 0.247 2.272 -0.821", "H 1.770 -2.921 -0.687", "H 2.603 -0.746 -1.588", "H 0.177 -1.037 -1.070", "H 0.945 -1.074 2.540", "H 3.310 -1.210 2.100", "H 2.130 0.845 1.669", "H -2.167 0.433 -2.070", "H -1.437 0.706 1.375", "H -0.578 1.840 0.755", "H -1.400 -1.537 0.857", "H -2.402 -0.751 -0.025", "H -0.356 1.866 -1.491", "H 1.083 1.791 -0.912"], "saddle 1": ["Ge -1.261 0.029 0.426", "Si -1.244 -2.968 1.296", "F -1.764 1.757 -0.134", "F 1.518 -1.712 1.267", "O 2.019 1.486 -1.974", "O -0.212 3.088 -1.889", "O 2.510 0.854 0.700", "H -2.662 -0.585 0.437", "H -0.638 0.406 1.766", "H -0.337 -0.319 -0.736", "H -0.679 -4.297 1.747", "H -2.319 -2.743 2.331", "H -2.054 -3.388 0.096", "H 0.503 -1.976 1.220", "H 1.211 2.058 -1.975", "H 1.761 0.692 -2.468", "H 0.009 3.948 -1.501", "H -0.798 2.653 -1.229", "H 2.321 1.040 -0.248", "H 2.116 -0.023 0.868"], "the products' complex": ["Ge -1.314 1.865 -1.052", "Si -1.348 -1.652 1.288", "F 0.727 1.382 -1.067", "F -3.179 2.305 -1.044", "O 1.869 1.164 1.309", "O 2.504 -1.525 0.679", "O 1.301 -1.079 -1.844", "H -1.577 0.370 -1.258", "H -1.014 2.754 -2.264", "H -1.082 2.404 0.363", "H -1.033 -2.661 2.331", "H -2.815 -1.430 1.252", "H -0.666 -0.378 1.612", "H 2.334 -0.618 1.016", "H 1.421 1.292 0.434", "H -0.894 -2.150 -0.032", "H 2.110 -1.496 -0.221", "H 1.054 -0.152 -1.596", "H 1.145 1.163 1.953", "H 0.458 -1.558 -1.861"]}, "run_times": ["search by a learned potential (OrbMol-v2) plus a model of solvation, 2 runs (12 to 20 atoms): 333 to 1,022 s each on 16 vCPUs (AMD EPYC).", "convergence of saddles, with the descents to their ends, by B3LYP-D4 in C-PCM water, in PySCF, 3 runs (20 atoms): 318 to 615 s each on 8 vCPUs (Intel Xeon).", "relaxation of the lowest candidates by B3LYP-D4 in C-PCM water, in PySCF, 2 runs (20 atoms): 269 to 318 s each on 8 vCPUs (AMD EPYC).", "vibrations by B3LYP-D4 in C-PCM water, in PySCF, 3 runs (20 atoms): 275 to 358 s each on 16 vCPUs (AMD EPYC).", "search by a learned potential (OrbMol-v2) plus a model of solvation, 4 runs (2 to 8 atoms): 11 to 20 s each on 4 vCPUs (AMD EPYC).", "relaxation of the lowest candidates by B3LYP-D4 in C-PCM water, in PySCF, 5 runs (2 to 12 atoms): 12 to 105 s each on 4 vCPUs (AMD EPYC).", "vibrations by B3LYP-D4 in C-PCM water, in PySCF, 5 runs (2 to 12 atoms): 7 to 189 s each on 4 vCPUs (AMD EPYC).", "def2-TZVPD single points in PySCF, in four functionals in SMD water, and in ωB97M-V also in C-PCM and a vacuum, 8 runs (2 to 20 atoms): 11 to 356 s each on 4 vCPUs (AMD EPYC, Intel Xeon)."]}